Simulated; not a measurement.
{"formula": "K2ReBr4F2", "space_group": "C2/m", "property": "effective masses", "method": {"name": "r²SCAN+rVV10 without spin–orbit coupling or phonons, as the bare bands' conductivity masses, averaged over each edge's carriers at 300 K", "program": "The DFT code and BoltzTraP2 26.3.1"}, "notes": ["A carrier's mass is the harmonic mean over directions.", "The distance to the next band is the least at one k-point, among the states within 0.1 eV of the edge.", "The masses are averaged over magnetic domains.", "Spin–orbit coupling on its heavy atoms can change the masses markedly.", "The moments are held in their order, which a real crystal may have lost at 300 K. Another order, even of nearly the same energy, can halve or double a heavy mass.", "Values are capped at 50 mₑ. A heavier mass is only rough, and the interpolation's noise can make it far too light.", "The remaining notes are on the crystal's structure and ground state.", "Without a U, the gap in r²SCAN+rVV10 of a compound with moments on an open d shell can be several times too narrow.", "With spin–orbit coupling a gap in r²SCAN+rVV10 is usually too narrow, so it needn't be nearer the real one than the gap without.", "The magnetic orders were compared without spin–orbit coupling, which is strong on Re, and can change which is lowest.", "r²SCAN+rVV10 can choose the wrong magnetic order, or give one to a crystal that really has none."], "caution": "Some of these results are doubtful; see the notes after them.", "structure": {"cell": {"a": 11.483, "b": 7.237, "c": 7.136, "beta": 127.9}, "sites": [["K", "4i", 0.2517, 0, 0.8116], ["Re", "2a", 0, 0, 0], ["Br", "8j", 0.037, 0.2459, 0.2817], ["F", "4i", 0.2098, 0, 0.1425]], "relaxed_in": "r²SCAN+rVV10", "starting_structure": "a calculated one from the Alexandria database"}, "values": {"electron_mass_mₑ": 10, "electron_masses_by_direction_mₑ": {"along b": 6.3, "along c": 7.9, "normal to the bc plane": "over 50"}, "electron_density_of_states_mass_mₑ": 9.3, "effective_density_of_conduction_states_at_300_K_per_cm3": 7.1e+20, "distance_to_the_next_conduction_band_of_its_spin_eV": 0.6, "hole_mass_mₑ": 3.5, "hole_masses_by_direction_mₑ": {"at 17° from the normal to the bc plane": 2.1, "along b": 4.8, "at 17° from c": 5.5}, "hole_density_of_states_mass_mₑ": 4.2, "effective_density_of_valence_states_at_300_K_per_cm3": 2.1e+20, "distance_to_the_next_valence_band_of_its_spin_eV": 0.06}, "ground_state": {"method": "r²SCAN+rVV10", "program": "dft", "energy_above_hull_meV_per_atom": 33, "magnetic_order": "antiferromagnetic"}, "notes_on_the_results": {"notes": ["Electrons: 6.28 mₑ along b, 7.94 along c and 260 normal to the bc plane, with a harmonic mean of 10.4. Their density-of-states mass, with all bands and valleys, is 9.26 mₑ. At the edge's own wavevector, the next band of its spin lies 0.76 eV higher. Among the states within 0.1 eV of the edge, that vertical distance falls to about 0.60 eV.", "The gap of these bands, 1.55 eV, is well under HSE06's, 2.68, so their edges may be other states than the real ones, or have other shapes.", "The magnetic cell is twice as large as the crystal's primitive cell. That folds the bands, so the next band can be the same one, brought from another wavevector."], "on_the_method": {"known_error": "We have no test on magnets or on bands as narrow as its electrons' and holes', whose masses depend strongly on the functional, and whose real carriers often hop as small polarons."}}, "run_times": {"this_property": ["r²SCAN+rVV10 single point with band energies, 5 runs (18 atoms, 96 k-points, spin-polarised): from 33 s (bands at 53 k-points) to 91 s (bands at 320 k-points) on 16 vCPUs (Intel Xeon), summing to 5.2 min.", "BoltzTraP2, band interpolation and Boltzmann transport (18 atoms, 6 bands, 376 irreducible k-points): 3 s on 4 vCPUs (AMD EPYC).", "Together these used 83 vCPU-minutes."]}}